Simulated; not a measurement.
{"formula": "SrNF", "space_group": "C2/m", "property": "refractive index and optical absorption", "method": {"name": "r²SCAN by independent particles, moved to HSE06's gap, without excitons, local fields, phonons or spin–orbit coupling", "program": "dft", "known_error": "We have no test on magnets, and in our tests on 54 other crystals with direct gaps over 1.2 eV, it missed the refractive index measured below the gap by 3% on average."}, "notes": ["In a magnet one shift for all transitions is crude, and those within an ion's own shell, which colour many such crystals, are missing. Local fields, which are strong in a molecule or a molecular ion, would lower the index most along its bonds, and can halve the birefringence.", "The onsets share the error of HSE06's gap. We have no test on such magnets, and in our tests on 44 magnetic insulators of 3d metals HSE06 missed the measured gap by 0.7 eV on average.", "The remaining notes are on the crystal's structure and ground state.", "r²SCAN can choose the wrong magnetic order, or give one to a crystal that really has none."], "caution": "The crystal's structure or ground state is in some doubt; see the notes after the results.", "values": {"refractive_index_at_long_wavelengths": 2.07, "electronic_permittivity": 4.31, "refractive_index_at_589_nm": 2.64, "refractive_index_at_589_nm_by_polarisation": {"perpendicular to the ab plane": 1.76, "along b": 2.4, "along a": 3.46}, "birefringence_at_long_wavelengths": 0.775, "birefringence_at_589_nm": 1.699, "abbe_number": null, "onset_of_direct_absorption_at_1_per_μm_eV": 2.35, "onset_above_band_gap_eV": 0.33, "onset_of_direct_absorption_at_10_per_μm_eV": 2.4, "direct_absorption_at_589_nm_per_μm": 0, "efficiency_of_an_ideal_solar_cell_0.5_μm_thick_by_direct_absorption_percent": 12.5}, "structure": {"cell": {"a": 7.047, "b": 3.99, "c": 6.81, "beta": 95.92}, "sites": [["Sr", "4i", 0.1463, 0, 0.2476], ["N", "4i", 0.4333, 0, 0.0546], ["F", "4i", 0.179, 0, 0.618]], "relaxed_in": "r²SCAN", "starting_structure": "a calculated one from the Alexandria database"}, "ground_state": {"method": "r²SCAN", "program": "dft", "energy_above_hull_meV_per_atom": 30, "magnetic_order": "antiferromagnetic"}, "notes_on_the_results": {"notes": ["Every transition is moved up by 1.08 eV, which makes the least direct gap 2.35 eV, as in HSE06. The band gap in HSE06 is 2.01 eV, and without phonons nothing is absorbed between the two.", "The transition across r²SCAN's least direct gap is weak: its Kane energy 2|p|²/m is 0.52 eV, as a mean over polarisations. No transition at that point up to 3.0 eV higher has a mean Kane energy of 1 eV. But absorption is strong just above that gap, so the transition across the least direct gap doesn't describe the edge.", "Some polarisation reaches 1 per μm at 2.35 eV, and at 2.57 eV all of them do, a spread of 0.22 eV. The first polarisation lies along b and the last perpendicular to the ab plane, 90° apart.", "Up to 9 eV, the mean ε₂, smoothed by 0.1 eV, has peaks of 13 at 2.7 eV, 0.87 at 5.2 eV, 1.8 at 7.1 eV and 2.4 at 7.8 eV.", "The mean index rises by 1.3592 from 656 to 486 nm, for an Abbe number of 1.2, which doesn't count, since the crystal absorbs at or near those wavelengths.", "Sunlight (AM1.5G) offers 14.3 mA/cm² above the band gap of 2.01 eV, of which a film 500 nm thick on a mirror, with no reflection at its front, absorbs 8.0 by direct transitions. With only the radiative loss of a perfect absorber with that gap, a film's efficiency would be 12.5%. With so indirect a gap a real film also absorbs with a phonon's help, as silicon does, and could be far more efficient.", "The remaining notes are on the crystal's structure and ground state.", "Where a spin is spread over several atoms, as here, the gap in r²SCAN was typically about half of HSE06's in our tests."]}, "run_times": {"this_property": ["HSE06 single point with band energies (12 atoms, 48 k-points, bands at 4 k-points, spin-polarised): 27 s on 16 vCPUs (AMD EPYC).", "r²SCAN single point with independent-particle optics (12 atoms, 192 k-points, 96-point k-mesh for the optics, 104 bands, k·p interpolation between the k-points, spin-polarised): 24 s on 16 vCPUs (AMD EPYC).", "r²SCAN single point with independent-particle optics (12 atoms, 192 k-points, 1 k-point for the optics, 37 empty bands, spin-polarised): 17 s on 16 vCPUs (AMD EPYC).", "Together these used 18 vCPU-minutes."]}}